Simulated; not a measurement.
{"formula": "MgGa2SnN4", "space_group": "I-42m", "property": "barrier to an ion's migration", "of": {"ion": "N", "charge": -3, "mechanism": "vacancy", "path": "the easiest"}, "method": {"name": "r²SCAN in a supercell, on paths from nudged elastic bands in the learned potential PET-MAD", "program": "The DFT code, with UPET 0.3.1 and ASE 3.30 for the paths", "known_error": ""}, "notes": ["The barrier is the least energy, above the lowest form of one isolated vacancy, at which the hops that were found join into an endless path. The energy to make the vacancy, its binding to other defects, and zero-point motion are left out.", "The supercell has 64 atoms and repeats every 9.3 Å, with the crystal's lattice held. The vacancy is made by removing N³⁻, against a uniform background charge, so no polaron goes with it. A real vacancy may take a lower charge than that.", "The potential's own figures come from structures that the learned potential PET-MAD relaxed and DFT didn't. The potential was trained on r²SCAN, and has no notion of charge.", "The search follows a limited number of forms and hops, and can miss a lower path.", "Fixed settings of the search for hops, unless a run says otherwise: BFGS relaxes the defect's forms to 0.015 eV/Å or for 150 steps, whichever comes first. Each hop is first relaxed halfway along, in up to 5 of the roomiest ways past the atoms in between. Only hops that may bear on a barrier, and a few more, get a band, by one of those ways. Another way gets one only if its middle lies below that band's top, so a lower way can be missed. A band starts with 5 to 9 images between its ends, and has springs of 1 eV/Å² and the improved tangent. FIRE moves it to 0.3 eV/Å or for 25 steps, and then, with its top image climbing and looser limits for the others, to 0.04 eV/Å or for 80 steps. A band that passes a resting place is split there. A top image that hasn't settled is then moved on its own, by BFGS. A hop is given up if its ends relax to other places, if over 0.12 eV/Å is left on its top image, or if an atom jumps over 2.2 Å between images. In a larger cell BFGS relaxes each form and saddle to 0.01 eV/Å or for 110 steps, with a saddle kept from moving along its unstable mode, or along its band if none is found. It counts as lost there if its fastest atom's distance to one of its 4 nearest neighbours changes by over 0.3 Å. Any band still running 120 minutes into the search is stopped, and so is any relaxation at 180 minutes.", "Fixed settings of the denser bands in PET-MAD: up to 12 hops that still have no saddle, and may decide the easiest path or the barrier that was asked for, get such bands from two starts, and keep the lower. Those have 7 to 35 images between their ends, whatever number the run has set, and springs of 5 eV/Å². FIRE moves them whole for up to 250 steps, and only then do their top images climb, by BFGS. They are given up 220 minutes into the search, and in this potential the search's other two limits on time are 180 minutes longer than usual.", "Fixed settings of DFT's correction of a hop: it takes up to 10 quasi-Newton steps, which start from the potential's force constants and move no atom over 0.2 Å. They end once the next is predicted to change the energy by under 0.02 eV, or 0.06 after the last that is allowed, and that change is added. A saddle whose first forces reach 0.15 eV/Å (rms) is also tested by a step off it, if any step is left.", "The values leave out spin–orbit coupling.", "The remaining notes are on the crystal's structure and ground state.", "The gap in r²SCAN is typically 20 to 30% too narrow, by our tests."], "caution": "Some of these results are doubtful; see the notes after them.", "values": {"barrier_eV": 1.23, "path_crosses_the_crystal": "along ⟨110⟩, or along a like direction in a separate row", "hops_calculated_in_DFT": [{"between": "two N sites", "length_Å": 3.28, "direction": "along ⟨110⟩", "saddle_above_the_lowest_form_eV": 1.23}, {"between": "two N sites", "length_Å": 3.18, "direction": "along ⟨201⟩", "saddle_above_the_lowest_form_eV": 2.57}], "neighbours_of_the_moving_ion": {"at_the_limiting_saddle": "1 Ga at 1.83 Å, 2 Sn at 2.26 to 2.44 Å and 2 Mg at 2.27 to 2.55 Å", "nearest_other_atom_there": "N at 2.80 Å", "nearest_Ga_there_had_they_not_moved": "1.58 Å", "nearest_Ga_when_it_is_on_its_lattice_site": "2 at 1.97 Å"}, "by_the_learned_potential_alone": {"barrier_without_size_correction_eV": 2.85, "energies_along_the_limiting_hop_without_size_correction_eV": [0.0, 0.63, 1.62, 2.37, 2.85, 2.37, 1.62, 0.63, 0.01], "limiting_hop_bows_by_Å": 0.4}}, "structure": {"cell": {"a": 4.642, "c": 9.333}, "sites": [["Mg", "2a", 0, 0, 0], ["Ga", "4d", 0, 0.5, 0.25], ["Sn", "2b", 0, 0, 0.5], ["N", "8i", 0.2499, 0.2499, 0.1336]], "relaxed_in": "r²SCAN", "starting_structure": "a calculated one from the Alexandria database"}, "ground_state": {"method": "r²SCAN", "program": "dft", "energy_above_hull_meV_per_atom": 44, "magnetic_order": "none"}, "notes_on_the_results": {"notes": ["The barrier isn't corrected for the strain between the defect and its periodic copies, which is often worth 0.1 eV. The potential's correction, from a cell of 320 atoms (17.4 Å), wasn't applied, since the potential misses r²SCAN's energy for a form or saddle here by over 0.2 eV. With the larger cell's energies, the potential's own barrier would go from 2.85 to 2.53 eV. No elastic band was run there, and its forms and saddles were only relaxed again, so one of them may have turned into another. By a sum over point charges, the charge's interaction with its copies makes the barrier too high by about 1.7 eV divided by the static permittivity, which wasn't calculated.", "On the potential's vacancy and saddle, r²SCAN found forces of 0.56 eV/Å (rms). Relaxing them in r²SCAN moved atoms by up to 0.58 Å. That took 5 steps for the vacancy and 10 steps for the saddle.", "Of 8 candidate hops, the potential has a finished band for 6. With no correction for the cell's size, it has the limiting hop's top at 2.85 eV. The lowest hops that this calculation left to the potential are one of 3.41 Å along ⟨201⟩, with its top at 3.78 eV; one of 3.28 Å along ⟨110⟩, at 4.83 eV; another of 3.28 Å along ⟨110⟩, at 5.27 eV. Those with no finished band include one of 3.41 Å along ⟨201⟩, whose roughly relaxed middle lies at 3.27 eV (though its saddle is probably over 3.31).", "By the potential alone, on structures that it relaxed and with its size corrections, joining hops into one network in the ab plane takes 0.77 eV more than its own easiest path.", "Joining hops into one network in all three directions takes 2.57 eV, by a calculation that rests partly on structures which only the potential relaxed.", "In the supercell the potential has 2.85 eV for the saddle that limits its own easiest path, and on the same structures, with no atom moved, a second potential, PET-OMat, has 2.54 eV."]}, "run_times": {"this_property": ["The learned potential PET-MAD, relaxations and nudged elastic bands for a vacancy's hops, then single points of the smaller cell in PET-OMat (63 atoms, at least 6 paths, minima and saddles relaxed again with 319 atoms): 8.9 min on 16 vCPUs (AMD EPYC).", "The learned potential PET-MAD, finite-difference Hessian to precondition DFT's steps, 3 runs (63 atoms): 35 to 40 s each on 4 vCPUs (Intel Xeon), summing to 1.9 min.", "r²SCAN single point, 25 runs (63 atoms, 1 k-point, charged cell): 14 to 20 s each on 4 vCPUs (AMD EPYC), summing to 7.5 min.", "Together these used 3.0 vCPU-hours."]}}